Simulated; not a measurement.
{"formula": "Sr3PbNiO6", "space_group": "R-3c", "property": "dielectric response", "method": {"name": "r²SCAN+U (U = 2.4 eV on Ni) finite displacements for the vibrations and the Born charges, by forces and Berry phases, and HSE06 perturbation theory for the electronic permittivity, at 0 K, in its magnetic order and averaged over that order's domains", "program": "dft", "known_error": "In our tests of this method on magnetic insulators in which HSE06 gave a value, most of them with a U, the electronic permittivity was typically 5% from the measured one (12 crystals, whose mean errors reached 10%), and the static one typically 7% (15, many measured at room temperature, whose mean errors reached 21%)."}, "notes": ["Perturbation theory here doesn't take r²SCAN with spin, so the electronic permittivity is HSE06's, on the same structure.", "The indices and the reflectance, at normal incidence, hold well below the gap and above the vibrations, and the polarisability is by Clausius and Mossotti's relation. A single permittivity is a mean over directions, and the single index and the reflectance follow from the mean electronic permittivity. The principal indices are listed lowest first, and the birefringence is their spread.", "Tensors have x along a and y in the plane of a and b, and a Born tensor is that of the atom at its site's listed position, with a row for each direction of the field.", "The listed frequencies are harmonic, at Γ and transverse, with each degenerate set given once. Stability away from Γ wasn't calculated.", "The values leave out spin–orbit coupling.", "The remaining notes are on the crystal's structure and ground state.", "In our tests on oxides of divalent Mn or Ni, the gap in r²SCAN with a U was mostly too narrow, by up to 1.8 eV.", "r²SCAN+U can choose the wrong magnetic order, or give one to a crystal that really has none."], "caution": "Some of these results are doubtful; see the notes after them.", "structure": {"cell": {"a": 9.711, "c": 11.369}, "sites": [["Sr", "18e", 0.3723, 0, 0.25], ["Pb", "6a", 0, 0, 0.25], ["Ni", "6b", 0, 0, 0], ["O", "36f", 0.0202, 0.1766, 0.3836]], "relaxed_in": "r²SCAN+U (U = 2.4 eV on Ni)", "starting_structure": "a calculated one from the Materials Project"}, "values": {"static_permittivity": 13.5, "electronic_permittivity": 4.22, "ionic_permittivity": 9.27, "refractive_index": 2.05, "principal_refractive_indices": [1.985, 1.985, 2.187], "birefringence": 0.201, "reflectance_below_the_gap": 0.119, "electronic_polarisability_Å3_per_formula_unit": 19.1, "static_permittivity_tensor": [[13.1, 0, 0], [0, 13.1, 0], [0, 0, 14.3]], "electronic_permittivity_tensor": [[3.94, 0, 0], [0, 3.94, 0], [0, 0, 4.78]], "born_charges_e": [{"site": "Sr", "mean": 2.58, "tensor": [[2.62, 0, 0], [0, 2.78, 0.32], [0, 0.03, 2.34]]}, {"site": "Pb", "mean": 3.72, "tensor": [[3.21, 0, 0], [0, 3.21, 0], [0, 0, 4.75]]}, {"site": "Ni", "mean": 1.6, "tensor": [[1.23, 0.01, 0], [-0.01, 1.23, 0], [0, 0, 2.34]]}, {"site": "O", "mean": -2.18, "tensor": [[-1.89, 0.37, 0.07], [0.25, -2.29, -0.13], [0.04, -0.18, -2.35]]}], "infrared_active_frequencies_cm-1": [106, 119, 130, 135, 152, 182, 190, 209, 276, 298, 310, 338, 358, 381, 409, 453, 464], "permittivity_that_each_adds": [0.35, 0.03, 0.25, 0.15, 0.04, 0.65, 2.69, 0.01, 1.14, 0.01, 1.4, 1.42, 0.17, 0.74, 0.05, 0.02, 0.15], "other_optical_frequencies_cm-1": [84, 106, 111, 127, 142, 148, 173, 177, 190, 223, 228, 239, 265, 280, 297, 326, 387, 399, 406, 408, 443, 449, 496, 519, 536], "highest_polar_longitudinal_frequency_cm-1": 535}, "ground_state": {"method": "r²SCAN+U", "program": "dft", "energy_above_hull_meV_per_atom": 0, "magnetic_order": "antiferromagnetic"}, "notes_on_the_results": {"notes": ["Of the 9.27 that the ions add to the mean permittivity, 2.69 comes from the vibration at 190 cm⁻¹ (kinetic energy 44% Ni, 33% Sr and 22% O), 1.42 from that at 338 cm⁻¹ (52% Ni and 47% O) and 1.40 from that at 310 cm⁻¹ (72% O and 25% Ni). The lowest vibration that adds 0.1 or more is at 106 cm⁻¹ (71% Sr and 25% Pb), and adds 0.35. The polar vibrations' mean frequency, weighted by what each adds and taken over inverse squares, is 215 cm⁻¹.", "The lowest optical vibration's kinetic energy is 74% Pb and 19% Sr, and the highest one's 100% O.", "Where the gap without exact exchange is narrow or closed, as it is here, HSE06's electronic permittivity can be far off.", "The structure's symmetry forbids piezoelectricity.", "For comparison, the crystal was relaxed again and calculated wholly in PBEsol, with a U of 6.2 eV on Ni. Its volume there is 1.5% smaller. Its gap on the k-mesh is then 1.03 eV. That gives a mean electronic permittivity of 5.00 and a static one of 14.9, with the lowest vibration at 82 cm⁻¹. That relaxation, and any run in PBEsol with phonons or Berry phases, count in this record's times, but not in its values."]}, "run_times": {"this_property": ["r²SCAN+U finite-difference Γ-point phonons with their ground state (44 atoms, 40 k-points, spin-polarised): 27 min on 16 vCPUs (AMD EPYC).", "r²SCAN+U single point with Berry-phase polarisation, 34 runs (44 atoms, 96 k-points, spin-polarised): 54 s to 4.7 min each on 16 vCPUs (AMD EPYC), summing to 2.2 h.", "HSE06 single point (44 atoms, 16 k-points, spin-polarised): 85 s on 16 vCPUs (AMD EPYC).", "HSE06 DFPT permittivity and Born charges with their ground state (44 atoms, 16 k-points, further k-points of its own for the field's response, spin-polarised): 24 min on 32 vCPUs (AMD EPYC).", "PBEsol+U single point, 2 runs (44 atoms, spin-polarised): 13 s (16 k-points) and 40 s (72 k-points) on 16 vCPUs (AMD EPYC).", "PBEsol+U relaxation (44 atoms, 16 k-points, spin-polarised, 6 steps): 22 s on 16 vCPUs (AMD EPYC).", "PBEsol+U single point with band energies, 2 runs (44 atoms, 72 k-points, spin-polarised): 47 s (bands at 20 k-points) and 72 s (bands at 69 k-points) on 16 vCPUs (AMD EPYC).", "PBEsol+U DFPT Γ-point phonons, permittivity and Born charges with their ground state (44 atoms, 40 k-points, further k-points of its own for the field's response, spin-polarised): 23 min on 16 vCPUs (AMD EPYC).", "Together these used 62 vCPU-hours."]}}